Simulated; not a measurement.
{"formula": "YPd2Sb", "space_group": "Fm-3m", "property": "thermal expansion", "method": {"name": "harmonic phonons by finite displacements in r²SCAN", "program": "Our DFT code for the forces and phonopy 4.13 for the interpolation, with our own scripts for the force constants and sums", "known_error": "In our tests of r²SCAN, 11 of 136 crystals with a measured structure had an imaginary mode, and in 7 crystals whose lowest mode was at 20i to 73i cm⁻¹, VASP's lay within 9 cm⁻¹ of it."}, "notes": ["The electrons are smeared by 0.15 eV, which weakens any anomaly that comes from the Fermi surface.", "In a metal an imaginary mode can depend on the functional: in our test on a compound without moments, one of about 70i cm⁻¹ in r²SCAN was a real 75 in PBEsol.", "The k-points can move a metal's low modes far: in our tests a denser mesh raised one by half in one metal, and made a large imaginary one real in another.", "The values leave out spin–orbit coupling."], "caution": "Some of these results are doubtful; see the notes after them.", "values": {"mean_linear_expansion_at_300_K_1e-6_per_K": null}, "structure": {"cell": {"a": 6.773}, "sites": [["Y", "4a", 0, 0, 0], ["Pd", "8c", 0.25, 0.25, 0.25], ["Sb", "4b", 0.5, 0.5, 0.5]], "relaxed_in": "r²SCAN", "starting_structure": "a calculated one from the Materials Cloud three-dimensional crystals database, as copied in the data set Massive Atomic Diversity"}, "ground_state": {"method": "r²SCAN", "program": "our DFT code", "energy_above_hull_meV_per_atom": 120, "magnetic_order": "none"}, "notes_on_the_results": {"notes": ["No expansion was calculated, since the quasi-harmonic approximation needs every phonon to be real.", "The imaginary modes weren't calculated again with more k-points, although too few can make one where the bands are steep.", "There are imaginary modes at 2 of the 6 wavevectors that were calculated. The lowest calculated mode is 42i cm⁻¹ at X. It has 86% of its kinetic energy on Pd, and moves the atoms mostly across the wavevector. Pd moves furthest. So the crystal, as calculated, would distort at 0 K, unless zero-point motion prevents it. Heat can make such a structure stable, which harmonic phonons can't show."]}, "run_times": {"this_property": ["Our DFT code, r²SCAN single point (4 atoms, 12×12×12 k-mesh): 9 s on 4 vCPUs (Intel Xeon).", "Our DFT code, r²SCAN single point, 11 runs: from 21 s (4 atoms, 12×12×12 k-mesh) to 82 s (16 atoms, 432 k-points) on 16 vCPUs (AMD EPYC), summing to 9.2 min.", "phonopy, phonon spectrum and thermal properties from given force constants (4 atoms): 2 s on 4 vCPUs (AMD EPYC).", "phonopy, phonon density of states from given force constants (4 atoms): 2 s on 4 vCPUs (AMD EPYC).", "Together these used 2.5 vCPU-hours."]}}